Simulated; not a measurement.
{"material": "amorphous Zr₀.₇Mg₀.₃O₁.₇ on 4H-SiC", "family": "amorphous insulators on GaN and silicon carbide", "design": {"channel": "4H-SiC", "host": "Zr", "guest": "Mg", "share": 0.3, "nitrogen": 0}, "what": "one periodic stack of amorphous Zr₀.₇Mg₀.₃O₁.₇ and 4H-SiC(0001), with two interfaces", "formula": "Mg11Zr26C120H24O75Si120", "method": "Quenched from the melt with the learned potential PET-MAD, and partly relaxed in r²SCAN with the channel's inner planes held. The barriers use this stack's line-up, HSE06 edges for the channel, and dielectric-dependent PBE0 edges for the vibrating glass. The channel is two mirrored halves, whose backs are capped with hydrogen and face each other across a gap.", "check_against_measurements": {"summary": "Barriers for holes were compared with 18 photoemission values from three groups, mostly of simple oxides on GaN. A change of insulator within one group's values was 0.63 eV off, against 1.03 eV for predicting no change, but among the metal oxides alone it was hardly better than predicting no change. Barriers for electrons failed the same check (1.6 eV off, no better than no change), and oxynitrides, the interface's own dipole and the other properties are unchecked.", "properties": {"barrier for holes": {"bar": "missed, with an error in a change of 0.63 eV, where 0.5 was allowed and predicting no change gives 1.03", "least_change_taken_as_resolved": "0.65 eV"}}, "failed": {"barrier for electrons": "an error in a change of 1.63 eV, against a bar of 0.50 and 1.60 for predicting no change"}}, "known_limit": "Against 12 measured cases on GaN and SiC, ten of this method's conduction edges were within about 0.8 eV, as often high as low. MgO's was about 3 eV too low, and that of an oxide of Al and Ti 1.5 eV too high. So a change in the barrier for electrons between insulators was no better than predicting none.", "caveats": ["By our own rule, a cell is partly crystallised if its cations' strongest Bragg peak is over half a perfect crystal's. Glassy ones have 0.15 to 0.4 of it, and some lie between.", "The hybrid's gaps of these glasses can miss those of real films by about 2 eV either way. Silica's is 9.9 eV against a measured 8.9 (Afanas'ev and Stesmans, 2000), and MgO's barriers on GaN are 2.3 eV for holes and 0.1 for electrons, against a measured 1.2 and 2.8 (Supardan and colleagues, 2019)."], "quench_ps": 13.8, "partly_crystallised": false, "strongest_bragg_peak_of_the_cations": 0.327, "barriers_ev": {"electrons": 0.274, "holes": 2.31}, "r2scan_gap_at_one_k_point_ev": 2.489, "largest_force_left_ev_angstrom": 0.063, "structure_from_learned_potential": {"lattice_angstrom": [[9.228, 5.328, 0.0], [-9.228, 5.328, 0.0], [0.0, 0.0, 43.915]], "sites_fractional": [["Si", 0.9983, 0.5027, 0.6242], ["Si", 0.1616, 0.836, 0.6238], ["Si", 0.9967, 0.0034, 0.626], ["Si", 0.1643, 0.3369, 0.6243], ["Si", 0.3315, 0.6711, 0.6236], ["Si", 0.3312, 0.1729, 0.6252], ["Si", 0.5007, 0.5074, 0.6232], ["Si", 0.6662, 0.8379, 0.6233], ["Si", 0.4986, 0.0054, 0.624], ["Si", 0.6641, 0.3348, 0.6237], ["Si", 0.8304, 0.6696, 0.6226], ["Si", 0.8307, 0.1688, 0.6258], ["C", 0.1645, 0.6701, 0.61], ["C", 0.33, 0.004, 0.6106], ["C", 0.1643, 0.1696, 0.6108], ["C", 0.3312, 0.5038, 0.6098], ["C", 0.4979, 0.8373, 0.6099], ["C", 0.4978, 0.3372, 0.61], ["C", 0.6657, 0.6708, 0.6089], ["C", 0.8329, 0.0034, 0.6101], ["C", 0.665, 0.1687, 0.6098], ["C", 0.832, 0.5017, 0.6099], ["C", 0.9979, 0.8376, 0.6099], ["C", 0.9984, 0.3365, 0.6104], ["Si", 0.1662, 0.6671, 0.5667], ["Si", 0.3327, 0.0009, 0.567], ["Si", 0.1661, 0.167, 0.5673], ["Si", 0.3327, 0.5005, 0.5667], ["Si", 0.4997, 0.8342, 0.5668], ["Si", 0.4993, 0.3337, 0.5669], ["Si", 0.6666, 0.6674, 0.5663], ["Si", 0.8336, 0.0008, 0.5672], ["Si", 0.6665, 0.1667, 0.5669], ["Si", 0.8332, 0.4999, 0.5667], ["Si", 0.9998, 0.8346, 0.5668], ["Si", 0.9996, 0.3337, 0.5671], ["C", 0.1667, 0.5, 0.5525], ["C", 0.3333, 0.8333, 0.5525], ["C", 0.1667, 1.0, 0.5525], ["C", 0.3333, 0.3333, 0.5525], ["C", 0.5, 0.6667, 0.5525], ["C", 0.5, 0.1667, 0.5525], ["C", 0.6667, 0.5, 0.5525], ["C", 0.8333, 0.8333, 0.5525], ["C", 0.6667, 1.0, 0.5525], ["C", 0.8333, 0.3333, 0.5525], ["C", 0.0, 0.6667, 0.5525], ["C", 0.0, 0.1667, 0.5525], ["Si", 0.1667, 0.5, 0.5094], ["Si", 0.3333, 0.8333, 0.5094], ["Si", 0.1667, 1.0, 0.5094], ["Si", 0.3333, 0.3333, 0.5094], ["Si", 0.5, 0.6667, 0.5094], ["Si", 0.5, 0.1667, 0.5094], ["Si", 0.6667, 0.5, 0.5094], ["Si", 0.8333, 0.8333, 0.5094], ["Si", 0.6667, 1.0, 0.5094], ["Si", 0.8333, 0.3333, 0.5094], ["Si", 0.0, 0.6667, 0.5094], ["Si", 0.0, 0.1667, 0.5094], ["C", 0.1667, 0.6667, 0.495], ["C", 0.3333, 0.0, 0.495], ["C", 0.1667, 0.1667, 0.495], ["C", 0.3333, 0.5, 0.495], ["C", 0.5, 0.8333, 0.495], ["C", 0.5, 0.3333, 0.495], ["C", 0.6667, 0.6667, 0.495], ["C", 0.8333, 0.0, 0.495], ["C", 0.6667, 0.1667, 0.495], ["C", 0.8333, 0.5, 0.495], ["C", 0.0, 0.8333, 0.495], ["C", 0.0, 0.3333, 0.495], ["Si", 0.1667, 0.6667, 0.452], ["Si", 0.3333, 0.0, 0.452], ["Si", 0.1667, 0.1667, 0.452], ["Si", 0.3333, 0.5, 0.452], ["Si", 0.5, 0.8333, 0.452], ["Si", 0.5, 0.3333, 0.452], ["Si", 0.6667, 0.6667, 0.452], ["Si", 0.8333, 0.0, 0.452], ["Si", 0.6667, 0.1667, 0.452], ["Si", 0.8333, 0.5, 0.452], ["Si", 0.0, 0.8333, 0.452], ["Si", 0.0, 0.3333, 0.452], ["C", 1.0, 0.5, 0.4378], ["C", 0.1667, 0.8333, 0.4378], ["C", 0.0, 0.0, 0.4378], ["C", 0.1667, 0.3333, 0.4378], ["C", 0.3333, 0.6667, 0.4378], ["C", 0.3333, 0.1667, 0.4378], ["C", 0.5, 0.5, 0.4378], ["C", 0.6667, 0.8333, 0.4378], ["C", 0.5, 1.0, 0.4378], ["C", 0.6667, 0.3333, 0.4378], ["C", 0.8333, 0.6667, 0.4378], ["C", 0.8333, 0.1667, 0.4378], ["Si", 1.0, 0.5, 0.3947], ["Si", 0.1667, 0.8333, 0.3947], ["Si", 0.0, 0.0, 0.3947], ["Si", 0.1667, 0.3333, 0.3947], ["Si", 0.3333, 0.6667, 0.3947], ["Si", 0.3333, 0.1667, 0.3947], ["Si", 0.5, 0.5, 0.3947], ["Si", 0.6667, 0.8333, 0.3947], ["Si", 0.5, 1.0, 0.3947], ["Si", 0.6667, 0.3333, 0.3947], ["Si", 0.8333, 0.6667, 0.3947], ["Si", 0.8333, 0.1667, 0.3947], ["C", 0.1667, 0.6667, 0.3803], ["C", 0.3333, 0.0, 0.3803], ["C", 0.1667, 0.1667, 0.3803], ["C", 0.3333, 0.5, 0.3803], ["C", 0.5, 0.8333, 0.3803], ["C", 0.5, 0.3333, 0.3803], ["C", 0.6667, 0.6667, 0.3803], ["C", 0.8333, 0.0, 0.3803], ["C", 0.6667, 0.1667, 0.3803], ["C", 0.8333, 0.5, 0.3803], ["C", 0.0, 0.8333, 0.3803], ["C", 0.0, 0.3333, 0.3803], ["H", 0.1667, 0.6667, 0.356], ["H", 0.3333, 0.0, 0.356], ["H", 0.1667, 0.1667, 0.356], ["H", 0.3333, 0.5, 0.356], ["H", 0.5, 0.8333, 0.356], ["H", 0.5, 0.3333, 0.356], ["H", 0.6667, 0.6667, 0.356], ["H", 0.8333, 0.0, 0.356], ["H", 0.6667, 0.1667, 0.356], ["H", 0.8333, 0.5, 0.356], ["H", 0.0, 0.8333, 0.356], ["H", 0.0, 0.3333, 0.356], ["Si", 0.0003, 0.4984, 0.9993], ["Si", 0.1673, 0.8355, 0.9996], ["Si", 0.9987, 0.9974, 0.9997], ["Si", 0.1676, 0.3268, 0.9979], ["Si", 0.3295, 0.6614, 0.0008], ["Si", 0.3371, 0.1648, 0.0004], ["Si", 0.4999, 0.4988, 0.9997], ["Si", 0.666, 0.8319, 0.0002], ["Si", 0.4993, 0.9995, 0.0012], ["Si", 0.6681, 0.3322, 0.9986], ["Si", 0.8342, 0.6663, 0.9996], ["Si", 0.833, 0.1642, 0.9981], ["C", 0.1655, 0.6655, 0.0142], ["C", 0.334, 0.9994, 0.0151], ["C", 0.1673, 0.1631, 0.0139], ["C", 0.3316, 0.4956, 0.0137], ["C", 0.4983, 0.8298, 0.0142], ["C", 0.5022, 0.3336, 0.0137], ["C", 0.6662, 0.6656, 0.014], ["C", 0.8323, 0.9986, 0.0137], ["C", 0.6683, 0.1664, 0.0139], ["C", 0.8339, 0.4989, 0.0136], ["C", 0.9991, 0.8326, 0.0142], ["C", 0.0013, 0.3306, 0.0127], ["Si", 0.1662, 0.6664, 0.0572], ["Si", 0.3333, 1.0, 0.0576], ["Si", 0.1667, 0.1661, 0.057], ["Si", 0.3326, 0.4988, 0.057], ["Si", 0.4997, 0.8326, 0.0574], ["Si", 0.5007, 0.3335, 0.057], ["Si", 0.6666, 0.6665, 0.0572], ["Si", 0.8331, 1.0, 0.057], ["Si", 0.6674, 0.1671, 0.057], ["Si", 0.8334, 0.4998, 0.0569], ["Si", 0.9998, 0.8333, 0.0571], ["Si", 0.0003, 0.3328, 0.0565], ["C", 0.1667, 0.5, 0.0715], ["C", 0.3333, 0.8333, 0.0715], ["C", 0.1667, 1.0, 0.0715], ["C", 0.3333, 0.3333, 0.0715], ["C", 0.5, 0.6667, 0.0715], ["C", 0.5, 0.1667, 0.0715], ["C", 0.6667, 0.5, 0.0715], ["C", 0.8333, 0.8333, 0.0715], ["C", 0.6667, 1.0, 0.0715], ["C", 0.8333, 0.3333, 0.0715], ["C", 0.0, 0.6667, 0.0715], ["C", 0.0, 0.1667, 0.0715], ["Si", 0.1667, 0.5, 0.1147], ["Si", 0.3333, 0.8333, 0.1147], ["Si", 0.1667, 1.0, 0.1147], ["Si", 0.3333, 0.3333, 0.1147], ["Si", 0.5, 0.6667, 0.1147], ["Si", 0.5, 0.1667, 0.1147], ["Si", 0.6667, 0.5, 0.1147], ["Si", 0.8333, 0.8333, 0.1147], ["Si", 0.6667, 1.0, 0.1147], ["Si", 0.8333, 0.3333, 0.1147], ["Si", 0.0, 0.6667, 0.1147], ["Si", 0.0, 0.1667, 0.1147], ["C", 0.1667, 0.6667, 0.129], ["C", 0.3333, 0.0, 0.129], ["C", 0.1667, 0.1667, 0.129], ["C", 0.3333, 0.5, 0.129], ["C", 0.5, 0.8333, 0.129], ["C", 0.5, 0.3333, 0.129], ["C", 0.6667, 0.6667, 0.129], ["C", 0.8333, 0.0, 0.129], ["C", 0.6667, 0.1667, 0.129], ["C", 0.8333, 0.5, 0.129], ["C", 0.0, 0.8333, 0.129], ["C", 0.0, 0.3333, 0.129], ["Si", 0.1667, 0.6667, 0.172], ["Si", 0.3333, 0.0, 0.172], ["Si", 0.1667, 0.1667, 0.172], ["Si", 0.3333, 0.5, 0.172], ["Si", 0.5, 0.8333, 0.172], ["Si", 0.5, 0.3333, 0.172], ["Si", 0.6667, 0.6667, 0.172], ["Si", 0.8333, 0.0, 0.172], ["Si", 0.6667, 0.1667, 0.172], ["Si", 0.8333, 0.5, 0.172], ["Si", 0.0, 0.8333, 0.172], ["Si", 0.0, 0.3333, 0.172], ["C", 1.0, 0.5, 0.1862], ["C", 0.1667, 0.8333, 0.1862], ["C", 0.0, 0.0, 0.1862], ["C", 0.1667, 0.3333, 0.1862], ["C", 0.3333, 0.6667, 0.1862], ["C", 0.3333, 0.1667, 0.1862], ["C", 0.5, 0.5, 0.1862], ["C", 0.6667, 0.8333, 0.1862], ["C", 0.5, 1.0, 0.1862], ["C", 0.6667, 0.3333, 0.1862], ["C", 0.8333, 0.6667, 0.1862], ["C", 0.8333, 0.1667, 0.1862], ["Si", 1.0, 0.5, 0.2293], ["Si", 0.1667, 0.8333, 0.2293], ["Si", 0.0, 0.0, 0.2293], ["Si", 0.1667, 0.3333, 0.2293], ["Si", 0.3333, 0.6667, 0.2293], ["Si", 0.3333, 0.1667, 0.2293], ["Si", 0.5, 0.5, 0.2293], ["Si", 0.6667, 0.8333, 0.2293], ["Si", 0.5, 1.0, 0.2293], ["Si", 0.6667, 0.3333, 0.2293], ["Si", 0.8333, 0.6667, 0.2293], ["Si", 0.8333, 0.1667, 0.2293], ["C", 0.1667, 0.6667, 0.2437], ["C", 0.3333, 0.0, 0.2437], ["C", 0.1667, 0.1667, 0.2437], ["C", 0.3333, 0.5, 0.2437], ["C", 0.5, 0.8333, 0.2437], ["C", 0.5, 0.3333, 0.2437], ["C", 0.6667, 0.6667, 0.2437], ["C", 0.8333, 0.0, 0.2437], ["C", 0.6667, 0.1667, 0.2437], ["C", 0.8333, 0.5, 0.2437], ["C", 0.0, 0.8333, 0.2437], ["C", 0.0, 0.3333, 0.2437], ["H", 0.1667, 0.6667, 0.2681], ["H", 0.3333, 0.0, 0.2681], ["H", 0.1667, 0.1667, 0.2681], ["H", 0.3333, 0.5, 0.2681], ["H", 0.5, 0.8333, 0.2681], ["H", 0.5, 0.3333, 0.2681], ["H", 0.6667, 0.6667, 0.2681], ["H", 0.8333, 0.0, 0.2681], ["H", 0.6667, 0.1667, 0.2681], ["H", 0.8333, 0.5, 0.2681], ["H", 0.0, 0.8333, 0.2681], ["H", 0.0, 0.3333, 0.2681], ["O", 0.6378, 0.354, 0.8589], ["Zr", 0.4868, 0.8391, 0.937], ["O", 0.7871, 0.8204, 0.9029], ["O", 0.0285, 0.0089, 0.8416], ["O", 0.6385, 0.9659, 0.907], ["Zr", 0.3237, 0.9501, 0.8858], ["O", 0.2144, 0.7256, 0.8026], ["O", 0.1678, 0.8384, 0.9632], ["O", 0.5005, 0.5219, 0.6605], ["Zr", 0.6265, 0.5137, 0.7483], ["O", 0.64, 0.4889, 0.9055], ["O", 0.4826, 0.8268, 0.7131], ["Zr", 0.3285, 0.8495, 0.6903], ["O", 0.3294, 0.6777, 0.6618], ["Mg", 0.3267, 0.4681, 0.9337], ["O", 0.283, 0.9613, 0.843], ["O", 0.3378, 0.5145, 0.708], ["Mg", 0.6828, 0.153, 0.88], ["Mg", 0.842, 0.3347, 0.9407], ["O", 0.0492, 0.0906, 0.7249], ["O", 0.9961, 0.327, 0.7216], ["O", 0.0146, 0.8189, 0.721], ["Zr", 0.9004, 0.8228, 0.8157], ["O", 0.8135, 0.0706, 0.863], ["Mg", 0.905, 0.0927, 0.6914], ["O", 0.8408, 0.3478, 0.8962], ["O", 0.9052, 0.0019, 0.7829], ["Zr", 0.069, 0.2263, 0.8654], ["O", 0.6011, 0.9401, 0.7896], ["O", 0.7652, 0.9713, 0.7269], ["O", 0.0144, 0.1071, 0.9047], ["O", 0.4944, 0.1242, 0.8997], ["Zr", 0.6139, 0.2911, 0.8136], ["O", 0.5025, 0.3983, 0.8195], ["Zr", 0.4761, 0.4033, 0.8689], ["O", 0.5005, 0.5042, 0.9619], ["O", 0.3457, 0.1646, 0.9629], ["Zr", 0.7925, 0.0706, 0.817], ["O", 0.6472, 0.1758, 0.7258], ["O", 0.4277, 0.116, 0.7988], ["O", 0.1531, 0.8307, 0.6621], ["Zr", 0.5394, 0.6884, 0.6918], ["O", 0.8332, 0.1703, 0.662], ["Mg", 0.5154, 0.279, 0.9319], ["O", 0.896, 0.7104, 0.8542], ["Zr", 0.0703, 0.4989, 0.81], ["O", 0.6586, 0.8308, 0.6604], ["Zr", 0.5226, 0.2054, 0.6937], ["Zr", 0.8604, 0.5002, 0.8658], ["Zr", 0.673, 0.648, 0.933], ["O", 0.2651, 0.5266, 0.8286], ["O", 0.1932, 0.4216, 0.8924], ["O", 0.73, 0.848, 0.8299], ["Zr", 0.0418, 0.2085, 0.7619], ["O", 0.0011, 0.4989, 0.9616], ["O", 0.2911, 0.762, 0.9086], ["Mg", 0.143, 0.0111, 0.6933], ["O", 0.6725, 0.3296, 0.9612], ["O", 0.663, 0.8329, 0.9616], ["Zr", 0.1482, 0.4806, 0.694], ["O", 0.8377, 0.2076, 0.7745], ["O", 0.207, 0.2095, 0.7851], ["O", 0.0007, 0.0088, 0.6634], ["O", 0.8233, 0.668, 0.9624], ["O", 0.495, 0.3555, 0.7149], ["Zr", 0.2889, 0.6106, 0.8707], ["Zr", 0.8728, 0.8697, 0.7439], ["O", 0.322, 0.6542, 0.9626], ["O", 0.8337, 0.1631, 0.9606], ["O", 0.9948, 0.2702, 0.8261], ["O", 0.1717, 0.3466, 0.6623], ["O", 0.352, 0.3002, 0.9102], ["O", 0.488, 0.6666, 0.9139], ["O", 0.9983, 0.5505, 0.7681], ["Mg", 0.1545, 0.6748, 0.9443], ["O", 0.682, 0.3793, 0.7708], ["Mg", 0.3521, 0.3608, 0.685], ["O", 0.0803, 0.8839, 0.7862], ["Mg", 0.8366, 0.0101, 0.934], ["O", 0.9973, 0.0053, 0.962], ["O", 0.4847, 0.0084, 0.6617], ["Zr", 0.9513, 0.6493, 0.6907], ["O", 0.009, 0.5157, 0.6625], ["Zr", 0.4144, 0.9265, 0.8112], ["O", 0.4964, 0.9905, 0.9642], ["O", 0.3701, 0.8953, 0.7604], ["Mg", 0.2236, 0.0821, 0.817], ["Zr", 0.5959, 0.9834, 0.7456], ["O", 0.3323, 0.1843, 0.6634], ["O", 0.8324, 0.6689, 0.6597], ["Zr", 0.8427, 0.3649, 0.7466], ["Zr", 0.1774, 0.1283, 0.934], ["O", 0.1615, 0.9661, 0.9042], ["O", 0.8092, 0.4965, 0.7176], ["O", 0.154, 0.6696, 0.7129], ["O", 0.1548, 0.4187, 0.7764], ["O", 0.4472, 0.8339, 0.8561], ["O", 0.6938, 0.692, 0.7192], ["O", 0.4977, 0.5978, 0.8611], ["O", 0.6313, 0.1173, 0.8323], ["O", 0.7909, 0.7036, 0.775], ["Zr", 0.3296, 0.412, 0.8013], ["Zr", 0.1503, 0.7709, 0.7622], ["O", 0.8531, 0.4324, 0.823], ["O", 0.6531, 0.3257, 0.6606], ["O", 0.2661, 0.2712, 0.8477], ["O", 0.1808, 0.3145, 0.9605], ["Zr", 0.6383, 0.8258, 0.8719], ["Mg", 0.9777, 0.9013, 0.8818], ["O", 0.0833, 0.5751, 0.8581], ["O", 0.328, 0.0191, 0.7084], ["O", 0.468, 0.518, 0.7678]]}, "structure_after_r2scan": {"lattice_angstrom": [[9.228, 5.328, 0.0], [-9.228, 5.328, 0.0], [0.0, 0.0, 43.915]], "sites_fractional": [["Si", 0.9999, 0.5018, 0.6241], ["Si", 0.1629, 0.8351, 0.6238], ["Si", 0.9984, 0.0025, 0.6259], ["Si", 0.1659, 0.3358, 0.6242], ["Si", 0.3331, 0.6699, 0.6235], ["Si", 0.3327, 0.1716, 0.6251], ["Si", 0.502, 0.5061, 0.6231], ["Si", 0.6678, 0.8372, 0.6234], ["Si", 0.5003, 0.0046, 0.6239], ["Si", 0.6654, 0.3341, 0.6238], ["Si", 0.8319, 0.6689, 0.6228], ["Si", 0.8326, 0.1683, 0.626], ["C", 0.166, 0.6694, 0.61], ["C", 0.3314, 0.0031, 0.6107], ["C", 0.1658, 0.1689, 0.6107], ["C", 0.3327, 0.5028, 0.6098], ["C", 0.4995, 0.8367, 0.61], ["C", 0.4993, 0.3365, 0.6101], ["C", 0.6671, 0.6702, 0.609], ["C", 0.834, 0.0028, 0.6102], ["C", 0.6667, 0.1684, 0.6099], ["C", 0.8331, 0.5011, 0.61], ["C", 0.9991, 0.8367, 0.6099], ["C", 0.9997, 0.3358, 0.6104], ["Si", 0.1665, 0.667, 0.5667], ["Si", 0.3328, 0.0007, 0.5671], ["Si", 0.1663, 0.1668, 0.5672], ["Si", 0.3329, 0.5003, 0.5667], ["Si", 0.5, 0.8341, 0.5668], ["Si", 0.4995, 0.3335, 0.5669], ["Si", 0.6669, 0.6673, 0.5664], ["Si", 0.8338, 0.0005, 0.5672], ["Si", 0.6669, 0.1666, 0.567], ["Si", 0.8333, 0.4997, 0.5668], ["Si", 0.9999, 0.8343, 0.5668], ["Si", 0.9998, 0.3335, 0.5671], ["C", 0.1667, 0.5, 0.5525], ["C", 0.3333, 0.8333, 0.5525], ["C", 0.1667, 1.0, 0.5525], ["C", 0.3333, 0.3333, 0.5525], ["C", 0.5, 0.6667, 0.5525], ["C", 0.5, 0.1667, 0.5525], ["C", 0.6667, 0.5, 0.5525], ["C", 0.8333, 0.8333, 0.5525], ["C", 0.6667, 1.0, 0.5525], ["C", 0.8333, 0.3333, 0.5525], ["C", 0.0, 0.6667, 0.5525], ["C", 0.0, 0.1667, 0.5525], ["Si", 0.1667, 0.5, 0.5094], ["Si", 0.3333, 0.8333, 0.5094], ["Si", 0.1667, 1.0, 0.5094], ["Si", 0.3333, 0.3333, 0.5094], ["Si", 0.5, 0.6667, 0.5094], ["Si", 0.5, 0.1667, 0.5094], ["Si", 0.6667, 0.5, 0.5094], ["Si", 0.8333, 0.8333, 0.5094], ["Si", 0.6667, 1.0, 0.5094], ["Si", 0.8333, 0.3333, 0.5094], ["Si", 0.0, 0.6667, 0.5094], ["Si", 0.0, 0.1667, 0.5094], ["C", 0.1667, 0.6667, 0.495], ["C", 0.3333, 0.0, 0.495], ["C", 0.1667, 0.1667, 0.495], ["C", 0.3333, 0.5, 0.495], ["C", 0.5, 0.8333, 0.495], ["C", 0.5, 0.3333, 0.495], ["C", 0.6667, 0.6667, 0.495], ["C", 0.8333, 0.0, 0.495], ["C", 0.6667, 0.1667, 0.495], ["C", 0.8333, 0.5, 0.495], ["C", 0.0, 0.8333, 0.495], ["C", 0.0, 0.3333, 0.495], ["Si", 0.1667, 0.6667, 0.452], ["Si", 0.3333, 0.0, 0.452], ["Si", 0.1667, 0.1667, 0.452], ["Si", 0.3333, 0.5, 0.452], ["Si", 0.5, 0.8333, 0.452], ["Si", 0.5, 0.3333, 0.452], ["Si", 0.6667, 0.6667, 0.452], ["Si", 0.8333, 0.0, 0.452], ["Si", 0.6667, 0.1667, 0.452], ["Si", 0.8333, 0.5, 0.452], ["Si", 0.0, 0.8333, 0.452], ["Si", 0.0, 0.3333, 0.452], ["C", 1.0, 0.5, 0.4378], ["C", 0.1667, 0.8333, 0.4378], ["C", 0.0, 0.0, 0.4378], ["C", 0.1667, 0.3333, 0.4378], ["C", 0.3333, 0.6667, 0.4378], ["C", 0.3333, 0.1667, 0.4378], ["C", 0.5, 0.5, 0.4378], ["C", 0.6667, 0.8333, 0.4378], ["C", 0.5, 1.0, 0.4378], ["C", 0.6667, 0.3333, 0.4378], ["C", 0.8333, 0.6667, 0.4378], ["C", 0.8333, 0.1667, 0.4378], ["Si", 1.0, 0.5, 0.3947], ["Si", 0.1667, 0.8333, 0.3947], ["Si", 0.0, 0.0, 0.3947], ["Si", 0.1667, 0.3333, 0.3947], ["Si", 0.3333, 0.6667, 0.3947], ["Si", 0.3333, 0.1667, 0.3947], ["Si", 0.5, 0.5, 0.3947], ["Si", 0.6667, 0.8333, 0.3947], ["Si", 0.5, 1.0, 0.3947], ["Si", 0.6667, 0.3333, 0.3947], ["Si", 0.8333, 0.6667, 0.3947], ["Si", 0.8333, 0.1667, 0.3947], ["C", 0.1667, 0.6667, 0.3803], ["C", 0.3333, 0.0, 0.3803], ["C", 0.1667, 0.1667, 0.3803], ["C", 0.3333, 0.5, 0.3803], ["C", 0.5, 0.8333, 0.3803], ["C", 0.5, 0.3333, 0.3803], ["C", 0.6667, 0.6667, 0.3803], ["C", 0.8333, 0.0, 0.3803], ["C", 0.6667, 0.1667, 0.3803], ["C", 0.8333, 0.5, 0.3803], ["C", 0.0, 0.8333, 0.3803], ["C", 0.0, 0.3333, 0.3803], ["H", 0.1667, 0.6667, 0.356], ["H", 0.3333, 0.0, 0.356], ["H", 0.1667, 0.1667, 0.356], ["H", 0.3333, 0.5, 0.356], ["H", 0.5, 0.8333, 0.356], ["H", 0.5, 0.3333, 0.356], ["H", 0.6667, 0.6667, 0.356], ["H", 0.8333, 0.0, 0.356], ["H", 0.6667, 0.1667, 0.356], ["H", 0.8333, 0.5, 0.356], ["H", 0.0, 0.8333, 0.356], ["H", 0.0, 0.3333, 0.356], ["Si", 0.0003, 0.4974, 0.9994], ["Si", 0.1669, 0.8339, 0.9996], ["Si", 0.9989, 0.9964, 1.0], ["Si", 0.1679, 0.3259, 0.998], ["Si", 0.33, 0.6607, 0.001], ["Si", 0.337, 0.1634, 0.0008], ["Si", 0.4995, 0.4976, 0.9999], ["Si", 0.6663, 0.8304, 0.0005], ["Si", 0.4991, 0.9981, 0.0011], ["Si", 0.6678, 0.3306, 0.9989], ["Si", 0.834, 0.6647, 0.9999], ["Si", 0.833, 0.1628, 0.9984], ["C", 0.1657, 0.6646, 0.0142], ["C", 0.3339, 0.9979, 0.0151], ["C", 0.1674, 0.1623, 0.0139], ["C", 0.3317, 0.4949, 0.0138], ["C", 0.4989, 0.8292, 0.0143], ["C", 0.502, 0.3326, 0.0138], ["C", 0.6662, 0.6643, 0.0142], ["C", 0.8326, 0.9974, 0.0137], ["C", 0.6679, 0.1648, 0.0139], ["C", 0.8338, 0.4977, 0.0137], ["C", 0.9991, 0.8313, 0.0142], ["C", 0.0014, 0.3298, 0.0127], ["Si", 0.1661, 0.6662, 0.0572], ["Si", 0.3332, 0.9996, 0.0576], ["Si", 0.1667, 0.1659, 0.0571], ["Si", 0.3325, 0.4986, 0.0571], ["Si", 0.4997, 0.8324, 0.0574], ["Si", 0.5006, 0.3333, 0.0571], ["Si", 0.6665, 0.6663, 0.0572], ["Si", 0.8331, 0.9997, 0.0571], ["Si", 0.6672, 0.1667, 0.057], ["Si", 0.8334, 0.4995, 0.0569], ["Si", 0.9998, 0.833, 0.0571], ["Si", 0.0004, 0.3326, 0.0565], ["C", 0.1667, 0.5, 0.0715], ["C", 0.3333, 0.8333, 0.0715], ["C", 0.1667, 1.0, 0.0715], ["C", 0.3333, 0.3333, 0.0715], ["C", 0.5, 0.6667, 0.0715], ["C", 0.5, 0.1667, 0.0715], ["C", 0.6667, 0.5, 0.0715], ["C", 0.8333, 0.8333, 0.0715], ["C", 0.6667, 1.0, 0.0715], ["C", 0.8333, 0.3333, 0.0715], ["C", 0.0, 0.6667, 0.0715], ["C", 0.0, 0.1667, 0.0715], ["Si", 0.1667, 0.5, 0.1147], ["Si", 0.3333, 0.8333, 0.1147], ["Si", 0.1667, 1.0, 0.1147], ["Si", 0.3333, 0.3333, 0.1147], ["Si", 0.5, 0.6667, 0.1147], ["Si", 0.5, 0.1667, 0.1147], ["Si", 0.6667, 0.5, 0.1147], ["Si", 0.8333, 0.8333, 0.1147], ["Si", 0.6667, 1.0, 0.1147], ["Si", 0.8333, 0.3333, 0.1147], ["Si", 0.0, 0.6667, 0.1147], ["Si", 0.0, 0.1667, 0.1147], ["C", 0.1667, 0.6667, 0.129], ["C", 0.3333, 0.0, 0.129], ["C", 0.1667, 0.1667, 0.129], ["C", 0.3333, 0.5, 0.129], ["C", 0.5, 0.8333, 0.129], ["C", 0.5, 0.3333, 0.129], ["C", 0.6667, 0.6667, 0.129], ["C", 0.8333, 0.0, 0.129], ["C", 0.6667, 0.1667, 0.129], ["C", 0.8333, 0.5, 0.129], ["C", 0.0, 0.8333, 0.129], ["C", 0.0, 0.3333, 0.129], ["Si", 0.1667, 0.6667, 0.172], ["Si", 0.3333, 0.0, 0.172], ["Si", 0.1667, 0.1667, 0.172], ["Si", 0.3333, 0.5, 0.172], ["Si", 0.5, 0.8333, 0.172], ["Si", 0.5, 0.3333, 0.172], ["Si", 0.6667, 0.6667, 0.172], ["Si", 0.8333, 0.0, 0.172], ["Si", 0.6667, 0.1667, 0.172], ["Si", 0.8333, 0.5, 0.172], ["Si", 0.0, 0.8333, 0.172], ["Si", 0.0, 0.3333, 0.172], ["C", 1.0, 0.5, 0.1862], ["C", 0.1667, 0.8333, 0.1862], ["C", 0.0, 0.0, 0.1862], ["C", 0.1667, 0.3333, 0.1862], ["C", 0.3333, 0.6667, 0.1862], ["C", 0.3333, 0.1667, 0.1862], ["C", 0.5, 0.5, 0.1862], ["C", 0.6667, 0.8333, 0.1862], ["C", 0.5, 1.0, 0.1862], ["C", 0.6667, 0.3333, 0.1862], ["C", 0.8333, 0.6667, 0.1862], ["C", 0.8333, 0.1667, 0.1862], ["Si", 1.0, 0.5, 0.2293], ["Si", 0.1667, 0.8333, 0.2293], ["Si", 0.0, 0.0, 0.2293], ["Si", 0.1667, 0.3333, 0.2293], ["Si", 0.3333, 0.6667, 0.2293], ["Si", 0.3333, 0.1667, 0.2293], ["Si", 0.5, 0.5, 0.2293], ["Si", 0.6667, 0.8333, 0.2293], ["Si", 0.5, 1.0, 0.2293], ["Si", 0.6667, 0.3333, 0.2293], ["Si", 0.8333, 0.6667, 0.2293], ["Si", 0.8333, 0.1667, 0.2293], ["C", 0.1667, 0.6667, 0.2437], ["C", 0.3333, 0.0, 0.2437], ["C", 0.1667, 0.1667, 0.2437], ["C", 0.3333, 0.5, 0.2437], ["C", 0.5, 0.8333, 0.2437], ["C", 0.5, 0.3333, 0.2437], ["C", 0.6667, 0.6667, 0.2437], ["C", 0.8333, 0.0, 0.2437], ["C", 0.6667, 0.1667, 0.2437], ["C", 0.8333, 0.5, 0.2437], ["C", 0.0, 0.8333, 0.2437], ["C", 0.0, 0.3333, 0.2437], ["H", 0.1667, 0.6667, 0.2681], ["H", 0.3333, 0.0, 0.2681], ["H", 0.1667, 0.1667, 0.2681], ["H", 0.3333, 0.5, 0.2681], ["H", 0.5, 0.8333, 0.2681], ["H", 0.5, 0.3333, 0.2681], ["H", 0.6667, 0.6667, 0.2681], ["H", 0.8333, 0.0, 0.2681], ["H", 0.6667, 0.1667, 0.2681], ["H", 0.8333, 0.5, 0.2681], ["H", 0.0, 0.8333, 0.2681], ["H", 0.0, 0.3333, 0.2681], ["O", 0.6462, 0.3531, 0.859], ["Zr", 0.4892, 0.8373, 0.9373], ["O", 0.7895, 0.8154, 0.9034], ["O", 0.0326, 0.0028, 0.8418], ["O", 0.6436, 0.9642, 0.9076], ["Zr", 0.3254, 0.946, 0.8861], ["O", 0.2216, 0.718, 0.8026], ["O", 0.1673, 0.8358, 0.9632], ["O", 0.5024, 0.5191, 0.6605], ["Zr", 0.6315, 0.5088, 0.7483], ["O", 0.6354, 0.4802, 0.9069], ["O", 0.4842, 0.8229, 0.7129], ["Zr", 0.3313, 0.8464, 0.6898], ["O", 0.332, 0.675, 0.6618], ["Mg", 0.3278, 0.4626, 0.9334], ["O", 0.2881, 0.9546, 0.843], ["O", 0.3402, 0.5113, 0.7081], ["Mg", 0.6869, 0.1494, 0.8803], ["Mg", 0.8423, 0.3323, 0.9413], ["O", 0.0518, 0.0847, 0.7247], ["O", 0.0014, 0.3234, 0.7217], ["O", 0.0176, 0.8143, 0.721], ["Zr", 0.9043, 0.8161, 0.8159], ["O", 0.8133, 0.06, 0.8632], ["Mg", 0.9051, 0.0865, 0.691], ["O", 0.8446, 0.3452, 0.8968], ["O", 0.9108, 0.9957, 0.7828], ["Zr", 0.0788, 0.2197, 0.8651], ["O", 0.6068, 0.9371, 0.7895], ["O", 0.7675, 0.9661, 0.7269], ["O", 0.0168, 0.1034, 0.9045], ["O", 0.4965, 0.1201, 0.8999], ["Zr", 0.6206, 0.2877, 0.8138], ["O", 0.5101, 0.3954, 0.8194], ["Zr", 0.4824, 0.3989, 0.8693], ["O", 0.4999, 0.5031, 0.9621], ["O", 0.3457, 0.1626, 0.9632], ["Zr", 0.7969, 0.0642, 0.817], ["O", 0.6508, 0.171, 0.7256], ["O", 0.4343, 0.1117, 0.7992], ["O", 0.1548, 0.8292, 0.6622], ["Zr", 0.5423, 0.6856, 0.6914], ["O", 0.8363, 0.1696, 0.6622], ["Mg", 0.5152, 0.273, 0.9323], ["O", 0.9014, 0.7052, 0.8547], ["Zr", 0.0781, 0.4933, 0.8101], ["O", 0.6615, 0.8296, 0.6606], ["Zr", 0.5263, 0.2018, 0.6935], ["Zr", 0.8703, 0.4963, 0.8656], ["Zr", 0.6727, 0.6434, 0.9335], ["O", 0.2702, 0.5165, 0.8291], ["O", 0.2001, 0.4166, 0.8922], ["O", 0.7357, 0.8418, 0.8298], ["Zr", 0.0462, 0.202, 0.7618], ["O", 0.0017, 0.4981, 0.9618], ["O", 0.2925, 0.7587, 0.9086], ["Mg", 0.1465, 0.0067, 0.6929], ["O", 0.6724, 0.3271, 0.9616], ["O", 0.6629, 0.8292, 0.9618], ["Zr", 0.1515, 0.4772, 0.6939], ["O", 0.8447, 0.204, 0.7746], ["O", 0.2117, 0.2023, 0.7848], ["O", 0.0031, 0.0062, 0.6633], ["O", 0.8227, 0.6648, 0.9626], ["O", 0.4986, 0.3511, 0.715], ["Zr", 0.2975, 0.6066, 0.871], ["Zr", 0.875, 0.8646, 0.7434], ["O", 0.3241, 0.6548, 0.9629], ["O", 0.8337, 0.1606, 0.9609], ["O", 0.9991, 0.2614, 0.8266], ["O", 0.1744, 0.3447, 0.6622], ["O", 0.3517, 0.2927, 0.9102], ["O", 0.4883, 0.6642, 0.9135], ["O", 0.0042, 0.544, 0.7685], ["Mg", 0.1571, 0.6729, 0.9446], ["O", 0.6879, 0.375, 0.771], ["Mg", 0.3558, 0.3579, 0.685], ["O", 0.0873, 0.8758, 0.7874], ["Mg", 0.8384, 0.0083, 0.9343], ["O", 0.9978, 0.0038, 0.9622], ["O", 0.4878, 0.0066, 0.6617], ["Zr", 0.9538, 0.6457, 0.6903], ["O", 0.0111, 0.5138, 0.6624], ["Zr", 0.4204, 0.9222, 0.8114], ["O", 0.4956, 0.988, 0.964], ["O", 0.3747, 0.8897, 0.761], ["Mg", 0.2264, 0.0718, 0.8163], ["Zr", 0.5972, 0.9782, 0.7456], ["O", 0.3355, 0.1816, 0.6634], ["O", 0.8346, 0.6674, 0.66], ["Zr", 0.847, 0.3591, 0.7465], ["Zr", 0.1781, 0.1234, 0.9345], ["O", 0.1642, 0.9621, 0.9044], ["O", 0.815, 0.4926, 0.7178], ["O", 0.1578, 0.6668, 0.7127], ["O", 0.1601, 0.4114, 0.7767], ["O", 0.4541, 0.8283, 0.8563], ["O", 0.6947, 0.6866, 0.7192], ["O", 0.5052, 0.5928, 0.8615], ["O", 0.6372, 0.1132, 0.8327], ["O", 0.7969, 0.6997, 0.7747], ["Zr", 0.3348, 0.4045, 0.8012], ["Zr", 0.155, 0.7632, 0.7625], ["O", 0.8611, 0.4261, 0.8231], ["O", 0.6554, 0.3255, 0.6608], ["O", 0.2733, 0.2624, 0.8474], ["O", 0.1823, 0.3123, 0.9606], ["Zr", 0.6449, 0.8249, 0.8721], ["Mg", 0.98, 0.8954, 0.8821], ["O", 0.0912, 0.5708, 0.8585], ["O", 0.3324, 0.0148, 0.7086], ["O", 0.4726, 0.5123, 0.7678]]}, "definitions": "The barrier for holes is the channel's valence edge less the insulator's, and that for electrons is the insulator's conduction edge less the channel's. By our own rule, the glass's valence edge passes over one filled level for every 20 anions, which in oxides usually puts it 0.2 to 0.7 eV under the highest, and with nitrogen can put it further. Its conduction edge passes over up to as many empty levels that are spread over fewer than ten atoms.", "run_times": ["r²SCAN and HSE06 on the channel's crystal (8 atoms): 8 s on 16 vCPUs (Intel Xeon).", "melt, quench and vibrations of the glass with PET-MAD, 6 runs (108 atoms): 1,157 to 1,258 s each on 4 vCPUs (Intel Xeon).", "r²SCAN relaxation of the glass in the DFT code, 6 runs (108 atoms): 94 to 515 s each on 16 vCPUs (AMD EPYC, Intel Xeon).", "levels of the glass in the DFT code, once with HSE06 and twice with dielectric-dependent PBE0, 6 runs (108 atoms): 250 to 481 s each on 16 vCPUs (AMD EPYC).", "melt and quench of the insulator on the channel with PET-MAD, 10 runs (280 atoms): 632 to 1,877 s each on 16 vCPUs (AMD EPYC, Intel Xeon).", "r²SCAN relaxation of the stack in the DFT code, 10 runs (376 atoms): 176 to 537 s each on 16 vCPUs (AMD EPYC, Intel Xeon)."]}